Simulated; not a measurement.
{"formula": "SrIrIn2", "space_group": "Cmcm", "property": "orbital make-up of the electronic states", "method": {"name": "r²SCAN, with Löwdin's projections of the states", "program": "our DFT code", "known_error": "In our tests on 61 crystals, our DFT code and VASP agreed within 0.05 eV on a centre and 1 point on a share nine times in ten, but another choice of orbitals often changes a share by 10 to 60% of itself, and typically moves a centre by 0.1 eV, or by 0.3 for an early metal's d and 0.7 for a metal's p."}, "notes": ["Our DFT code projects the states on free atoms' orbitals, made orthogonal by Löwdin's method, and our own script averages over energy, so counts and shares are approximate.", "A shell's centre is the mean energy of the middle 80% of its filled states, over all its element's atoms, and its marks are the means around their 10% and 90% points. Its count includes its share of the bonds, so a formally empty shell has one too.", "Energies are from the Fermi level, and states are counted down to −12 eV, or −17 for In 5s and In 5p. A shell may have gaps between its marks, so its centre is a mean and needn't be a level. Weight in a distant band can pull a mark far out, and the centre too.", "Densities of states are of both spins, and are converged to about 5%, except beside narrow peaks and in dips. Those at the Fermi level are averaged over about 0.1 eV, so beside a steep edge they take in its tail.", "The rest of the states lies in shells that aren't named, such as most elements' outer s, or in no orbital, as between the atoms. Most metals' empty p shells aren't projected on, so their neighbours' counts and shares take in part of that weight.", "The empty d shell of Sr is projected on for the shares, and not for the counts.", "The d shell of Sr is wide enough to take in part of the neighbours' states, so its weight at the Fermi level can be too high.", "These states are calculated without spin–orbit coupling, which would split In 5p and Ir 5d."], "structure": {"cell": {"a": 4.395, "b": 11.094, "c": 7.965}, "sites": [["Sr", "4c", 0, 0.0594, 0.25], ["Ir", "4c", 0, 0.7813, 0.25], ["In", "8f", 0, 0.3429, 0.054]], "relaxed_in": "r²SCAN", "starting_structure": "a calculated one from the Materials Project"}, "values": {"filled_shells": {"Ir 5d": {"electrons_per_atom": 8.4, "centre_eV": -2.09, "lower_mark_eV": -3.6, "upper_mark_eV": -0.9}, "In 5s": {"electrons_per_atom": 1.3, "centre_eV": -5.65, "lower_mark_eV": -8.0, "upper_mark_eV": -1.8}, "In 5p": {"electrons_per_atom": 2.2, "centre_eV": -2.73, "lower_mark_eV": -6.3, "upper_mark_eV": -0.4}}, "states_at_the_fermi_level_per_eV_per_atom": 0.49, "mean_states_per_eV_per_atom_in_ranges_from_the_fermi_level": {"−1.5 to 0 eV": 0.59, "−0.3 to 0 eV": 0.52, "0 to 0.3 eV": 0.45, "0 to 1.5 eV": 0.41}, "shares_at_the_fermi_level_percent": {"In 5p": 46, "Ir 5d": 25, "Sr 4d": 16, "In 5s": 5, "the rest": 7}, "states_at_the_fermi_level_per_eV_per_atom_of_its_element": {"Sr 4d": 0.32, "Ir 5d": 0.49, "In 5s": 0.052, "In 5p": 0.45}}, "ground_state": {"method": "r²SCAN", "program": "our DFT code", "energy_above_hull_meV_per_atom": 0, "magnetic_order": "none"}, "notes_on_the_results": {"notes": ["Within 1.5 eV of the Fermi level the density of states, per eV and atom and averaged over about 0.1 eV, is highest (0.85) at the lower end of that range. Within 1.5 eV of the Fermi level it is lowest (0.22) at the upper end of that range."]}, "run_times": {"this_property": ["Our DFT code, r²SCAN single point with density of states, 2 runs (8 atoms, 405 k-points, 2,304-point k-mesh for the density of states): 29 to 34 s each on 16 vCPUs.", "Of these, the runs added for the analysis of the shells used 9.1 vCPU-minutes.", "Of these, the runs added for the analysis of the Fermi level used 7.7 vCPU-minutes."]}}